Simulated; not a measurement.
{"formula": "CsLiLa2O4", "space_group": "Cmcm", "property": "band gap", "method": {"name": "HSE06, without phonons or spin–orbit coupling, but for the values that name the coupling", "program": "dft", "known_error": "In our tests on crystals other than halides to which it gave 4 to 6 eV, HSE06 missed 14 measured band gaps by 0.4 eV on average, nearly always too narrow, and 28 edges of absorption by as much, either way."}, "notes": ["Coordinates of k are in the reciprocal axes of the conventional cell."], "structure": {"cell": {"a": 3.731, "b": 12.598, "c": 12.106}, "sites": [["Cs", "4c", 0, 0.0993, 0.25], ["Li", "4c", 0, 0.8155, 0.25], ["La", "8f", 0, 0.3665, 0.057], ["O", "4a", 0, 0, 0], ["O", "4c", 0, 0.389, 0.25], ["O", "8f", 0, 0.2458, 0.6002]], "relaxed_in": "r²SCAN", "starting_structure": "a calculated one from the Alexandria database"}, "values": {"band_gap_eV": 4.57, "gap_type": "indirect", "valence_top_at": "Γ", "conduction_bottom_at": "zone-boundary point k = (0, 1, 0)", "least_direct_gap_eV": 4.71, "least_direct_gap_at": "zone-boundary point k = (0, 1, 0)", "band_gap_with_spin_orbit_eV": 4.56}, "ground_state": {"method": "r²SCAN", "program": "dft", "energy_above_hull_meV_per_atom": 0, "band_gap_eV": 3.64, "magnetic_order": "none"}, "notes_on_the_results": {"notes": ["The gap with spin–orbit coupling is HSE06's, less the 0.01 eV that the coupling takes from the gap in r²SCAN on this structure."]}, "run_times": {"this_property": ["HSE06 single point with band energies (16 atoms, 24 k-points, bands at 4 k-points): 13 s on 16 vCPUs (AMD EPYC).", "r²SCAN+SOC single point with band energies (16 atoms, 40 k-points, with a search for the band edges over many further k-points): 27 s on 16 vCPUs (Intel Xeon).", "Together these used 11 vCPU-minutes.", "Of these, the runs added for a study of the band edges with spin–orbit coupling (methods run: r²SCAN+SOC) used 7.2 vCPU-minutes.", "A calculation may also rest on runs that weren't added for it."]}}